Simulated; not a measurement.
{"fragment": "Al(N(CH3)2)(Me-amd)", "formula": "AlC6H15N3", "abbreviations": {"Me-amd": "N,N'-dimethylacetamidinate, C4H9N2"}, "face": "IrAl(110)", "about": "Part of a network of reactions for the thermal atomic layer deposition of IrAl on itself. The slab was cut from the crystal at rev-vdW-DF2's lattice (a = 3.006 Å), and is 6.5 Å thick, with its lowest 50% of atoms held and Al and Ir outermost. In rev-vdW-DF2 it had the lowest surface energy, by only 1 to 3%, of 8 endings of 5 low-index faces that aren't polar, each in its smallest cell, at chemical potentials midway between those of the film's equilibria with its two neighbouring solids. In rev-vdW-DF2's tests of this slab with Cl, CO and an adatom, a finer k-mesh than the energies' moved an energy of adsorption by up to 0.04 eV (2.2%), a wider cell (where the site was the same) by 0.02 eV (1.0%), and more held layers by 0.08 eV (4.1%), where the percentages are of those energies' mean size.", "method": "Plane-wave PAW DFT. rev-vdW-DF2 made the structures and vibrations, from starts that learned potentials proposed, and r²SCAN+rVV10, optB88-vdW and RPBE are single points on those structures. optB88-vdW is close kin to rev-vdW-DF2, so their agreement shows little, and RPBE has no dispersion, so it binds large fragments too weakly. A star marks what is adsorbed. Each fragment is alone in its cell on a clean face, where a film that grows is crowded and rough. Energies are electronic, with no zero-point energy unless they say so. The slab is Al56Ir56, with its lowest 56 atoms held, in a cell of 1.79 nm² by 25 Å, with a dipole correction. Its k-mesh is 2×2 shifted for structures and 2×2 shifted for energies, which are extrapolated from a Gaussian smearing of 0.2 eV. Each energy had a search for lower electronic states. rev-vdW-DF2's also tested for a magnet, and the other methods have spin only where it found one. Free molecules and solids were relaxed in rev-vdW-DF2 too, in cells and meshes of their own, and each method has one cutoff for them and the slab. Atoms count as bonded within 1.22 times the sum of their covalent radii plus 0.1 Å, and hollows of different stacking aren't told apart. Wavenumbers are with the slab held still, so by the reduced mass the stretch of a bond to one of its atoms is too low, by up to about half where that atom is much the lighter.", "search": "The learned potential PET-MAD relaxed 112 starts, which were made by docking it at random sites. It then tried 96 changes to the lowest. Another learned potential relaxed 144 more starts. DFT relaxed 4 of the proposed structures.", "known_errors": ["Against 9 binding energies of H, O and small molecules on Ru, Rh and Ir, derived from measurements, the mean absolute error was 0.33 eV (29% of the mean size) in rev-vdW-DF2, 0.49 (43%) in r²SCAN+rVV10, 0.33 (29%) in optB88-vdW and 0.29 (25%) in RPBE. In rev-vdW-DF2, all of them were too strong. RPBE's error is mostly that of NH₃ and two alkanes, which it binds too weakly or not at all. In rev-vdW-DF2, 7 differences between them of over 0.2 eV (0.61 on average) were 25% off, and 100% had the right sign. So rev-vdW-DF2 missed our pass mark (0.2 eV and 25%, with differences under 50% off and 85% right in sign). Trends between faces are barely tested. No measured case had a halogen, a precursor or a large ligand, or was on Mo or a compound.", "In all 26 whole reactions that were checked against tabulated enthalpies (of metal halides, carbonyls and RuO₄), all four methods put the way from the gaseous precursor to the film too far uphill, by a mean 1.6 to 1.9 eV a molecule (47% to 57% of the mean size). Their spread doesn't show this error, and how it's shared among the steps is unknown.", "A random 75 early fragments were searched again, about three times as hard and from another seed. In rev-vdW-DF2 that found a state over 0.1 eV lower (3% of a mean formation energy) in 6 of them, by at most 0.8 eV. The larger ones among them had had about 50 to 65 starts on PET-MAD, where later ones have 112."], "first_starts_that_became_something_else_on_PET-MAD": {"Al(CH3CNCH3)(N(CH3)2)(CH3N)*": 1}, "formation_energy_eV": {"reaction": "Al(solid) + 6 CH4(g) + 3 NH3(g) → Al(N(CH3)2)(Me-amd)* + 9 H2(g)", "rev-vdW-DF2": 2.24, "r²SCAN+rVV10": 2.81, "optB88-vdW": 1.83, "RPBE": 5.1, "range": "3.27 eV, 109% of their mean size (0.98 eV without RPBE)", "signs": "agree"}, "in_rev-vdW-DF2": {"bonded": "Al to 2 Al and 1 Ir; N to 1 Al", "bonds_to_the_slab_Å": {"Al1–Ir(s)": [2.44], "Al1–Al(s)": [2.83, 3.14], "N6–Al(s)": [2.05]}, "own_bonds_Å": {"Al1–N6": 1.94, "C2–N6": 1.48, "N6–C7": 1.48, "Al1–N15": 1.94, "C11–N15": 1.45, "Al1–C16": 2.35, "N15–C16": 1.34, "C16–C17": 1.49, "Al1–N21": 1.93, "C16–N21": 1.34, "N21–C22": 1.45}, "bader_charge_e": 0.56, "bader_charges_e": {"Al1": 2.29, "C2": 0.29, "N6": -1.49, "C7": 0.3, "C11": 0.35, "N15": -1.35, "C16": 0.97, "C17": 0.01, "N21": -1.37, "C22": 0.36}, "work_function_eV": {"clean": 5.18, "with_it": 4.15}, "d_band_centre_of_the_bonded_atoms_when_clean_eV": -1.7, "largest_move_of_a_slab_atom_Å": 0.44, "poses_and_their_eV_above_it_on_the_structures_mesh": [["Al to 2 Al and 1 Ir; N to 1 Al", 0.0], ["Al to 1 Al and 2 Ir; N to 1 Ir", 0.19]], "structure_Å": "Al1 0.00 0.00 2.11; C2 -2.66 0.42 3.14; H3 -2.86 -0.56 2.66; H4 -2.41 0.24 4.20; H5 -3.59 1.02 3.09; N6 -1.55 1.11 2.45; C7 -1.25 2.36 3.17; H8 -2.11 3.05 3.13; H9 -0.99 2.15 4.22; H10 -0.39 2.88 2.70; C11 2.68 0.82 3.65; H12 3.58 0.20 3.47; H13 2.75 1.68 2.95; H14 2.73 1.21 4.68; N15 1.45 0.11 3.40; C16 1.22 -1.16 3.75; C17 2.15 -2.01 4.55; H18 2.83 -1.41 5.16; H19 1.59 -2.71 5.19; H20 2.76 -2.62 3.85; N21 0.08 -1.60 3.20; C22 -0.49 -2.91 3.45; H23 -0.62 -3.09 4.53; H24 0.13 -3.72 3.02; H25 -1.48 -2.96 2.97; Al(s) 0.67 -2.18 -0.04; Al(s) -1.84 1.34 0.43; Ir(s) 0.63 0.42 -0.20"}, "run_times": ["a search for a fragment's poses with the learned potential PET-MAD (137 atoms): 1,084 s on 16 vCPUs (AMD EPYC).", "relaxations with a learned potential, and not DFT (137 atoms): 28 s on one shared H100.", "rev-vdW-DF2 relaxation of a slab, 5 runs (112 to 137 atoms): 81 to 1,562 s each on 16 vCPUs (AMD EPYC, Intel Xeon).", "rev-vdW-DF2 single point on a slab, with a search for lower electronic states, 3 runs (112 to 137 atoms): 57 to 543 s each on 16 vCPUs (AMD EPYC, Intel Xeon).", "r²SCAN+rVV10 single point on a slab, with a search for lower electronic states, 2 runs (112 to 137 atoms): 165 to 245 s each on 16 vCPUs (AMD EPYC).", "optB88-vdW single point on a slab, with a search for lower electronic states, 2 runs (112 to 137 atoms): 75 to 112 s each on 16 vCPUs (AMD EPYC, Intel Xeon).", "RPBE single point on a slab, with a search for lower electronic states, 2 runs (112 to 137 atoms): 50 to 155 s each on 16 vCPUs (AMD EPYC, Intel Xeon).", "rev-vdW-DF2 force constants of an adsorbate by finite differences in the DFT code, 5 runs (137 atoms): 697 to 2,901 s each on 16 vCPUs (AMD EPYC, Intel Xeon)."]}